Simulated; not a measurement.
{"formula": "Zr4Ni3Pd", "space_group": "Pmm2", "property": "orbital make-up of the electronic states", "method": {"name": "r²SCAN, with Löwdin's projections of the states", "program": "our DFT code", "known_error": "In our tests on 61 crystals, our DFT code and VASP agreed within 0.05 eV on a centre and 1 point on a share nine times in ten, but another choice of orbitals often changes a share by 10 to 60% of itself, and typically moves a centre by 0.1 eV, or by 0.3 for an early metal's d and 0.7 for a metal's p."}, "notes": ["Our DFT code projects the states on free atoms' orbitals, made orthogonal by Löwdin's method, and our own script averages over energy, so counts and shares are approximate.", "A shell's centre is the mean energy of the middle 80% of its filled states, over all its element's atoms, and its marks are the means around their 10% and 90% points. Its count includes its share of the bonds, so a formally empty shell has one too.", "Energies are from the Fermi level, and states are counted down to −12 eV, or −17 for Zr 4d. A shell may have gaps between its marks, so its centre is a mean and needn't be a level. Weight in a distant band can pull a mark far out, and the centre too.", "Densities of states are of both spins, and are converged to about 5%, except beside narrow peaks and in dips. Those at the Fermi level are averaged over about 0.1 eV, so beside a steep edge they take in its tail.", "The rest of the states lies in shells that aren't named, such as most elements' outer s, or in no orbital, as between the atoms. Most metals' empty p shells aren't projected on, so their neighbours' counts and shares take in part of that weight."], "values": {"filled_shells": {"Zr 4d": {"electrons_per_atom": 3.1, "centre_eV": -2.25, "lower_mark_eV": -4.5, "upper_mark_eV": -0.4}, "Ni 3d": {"electrons_per_atom": 8.8, "centre_eV": -2.35, "lower_mark_eV": -3.4, "upper_mark_eV": -1.5}, "Pd 4d": {"electrons_per_atom": 9.1, "centre_eV": -4.33, "lower_mark_eV": -5.1, "upper_mark_eV": -2.7}}, "states_at_the_fermi_level_per_eV_per_atom": 0.51, "mean_states_per_eV_per_atom_in_ranges_from_the_fermi_level": {"−1.5 to 0 eV": 0.7, "−0.3 to 0 eV": 0.66, "0 to 0.3 eV": 0.59, "0 to 1.5 eV": 0.98}, "shares_at_the_fermi_level_percent": {"Zr 4d": 60, "Ni 3d": 16, "Pd 4d": 2, "the rest": 22}, "states_at_the_fermi_level_per_eV_per_atom_of_its_element": {"Zr 4d": 0.62, "Ni 3d": 0.21, "Pd 4d": 0.092}}, "structure": {"cell": {"a": 3.298, "b": 4.128, "c": 10.112}, "sites": [["Zr", "1a", 0, 0, 0], ["Zr", "1b", 0, 0.5, 0.2909], ["Zr", "1c", 0.5, 0, 0.5057], ["Zr", "1d", 0.5, 0.5, 0.7736], ["Ni", "1a", 0, 0, 0.725], ["Ni", "1b", 0, 0.5, 0.561], ["Ni", "1c", 0.5, 0, 0.2353], ["Pd", "1d", 0.5, 0.5, 0.0604]], "relaxed_in": "r²SCAN", "starting_structure": "a calculated one from the Alexandria database"}, "ground_state": {"method": "r²SCAN", "program": "our DFT code", "energy_above_hull_meV_per_atom": 17, "magnetic_order": "none"}, "notes_on_the_results": {"notes": ["Within 1.5 eV of the Fermi level the density of states, per eV and atom and averaged over about 0.1 eV, is highest (1.42) at +0.55 eV. Within 1.5 eV of the Fermi level it is lowest (0.51) at the Fermi level."]}, "run_times": {"this_property": ["Our DFT code, r²SCAN single point with density of states (8 atoms, 396 k-points, 2,240-point k-mesh for the density of states): 62 s on 16 vCPUs (AMD EPYC)."]}}